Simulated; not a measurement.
{"formula": "MgSiO3", "space_group": "Pbcn", "property": "effective masses", "method": {"name": "r²SCAN without spin–orbit coupling or phonons, as the bare bands' conductivity masses, averaged over each edge's carriers at 300 K", "program": "The DFT code and BoltzTraP2 26.3.1", "known_error": "We have no test on bands as narrow as its holes', whose masses depend strongly on the functional, and whose real carriers often hop as small polarons, while in our tests the electrons' masses of 12 semiconductors were 8% off HSE06's."}, "notes": ["A carrier's mass is the harmonic mean over directions.", "The distance to the next band is the least at one k-point, among the states within 0.1 eV of the edge.", "The remaining notes are on the crystal's structure and ground state.", "A real form can lie above another if it is made at high pressure or temperature. DFT can also misrank two forms, as r²SCAN puts rutile above anatase, and hcp Co above bcc.", "The gap in r²SCAN is typically 20 to 30% too narrow, by our tests."], "caution": "The crystal's structure or ground state is in some doubt; see the notes after the results.", "values": {"electron_mass_mₑ": 0.45, "electron_masses_by_direction_mₑ": {"along c": 0.44, "along b": 0.45, "along a": 0.46}, "electron_density_of_states_mass_mₑ": 0.44, "effective_density_of_conduction_states_at_300_K_per_cm3": 7.4e+18, "conduction_bottom_at": "Γ", "distance_to_the_next_conduction_band_eV": 1.78, "hole_mass_mₑ": 4.6, "hole_masses_by_direction_mₑ": {"along c": 2.1, "along a": 8.2, "along b": 20}, "hole_density_of_states_mass_mₑ": 5.9, "effective_density_of_valence_states_at_300_K_per_cm3": 3.6e+20, "valence_top_at": "Γ", "distance_to_the_next_valence_band_eV": 0.0}, "structure": {"cell": {"a": 9.264, "b": 8.727, "c": 5.318}, "sites": [["Mg", "4c", 0, 0.0962, 0.25], ["Mg", "4c", 0, 0.7372, 0.25], ["Si", "8d", 0.2078, 0.4088, 0.0662], ["O", "8d", 0.1181, 0.0939, 0.5783], ["O", "8d", 0.123, 0.2502, 0.0696], ["O", "8d", 0.1505, 0.5247, 0.2899]], "relaxed_in": "r²SCAN", "starting_structure": "a calculated one from the Materials Project"}, "ground_state": {"method": "r²SCAN", "program": "dft", "energy_above_hull_meV_per_atom": 6, "magnetic_order": "none"}, "notes_on_the_results": {"notes": ["The remaining notes are on the crystal's structure and ground state.", "The crystal's relaxation moved far from the starting structure.", "The crystal lies 6 meV per atom above another structure of this formula, a measured one (COD 1548551) in space group P2_1/c."]}, "run_times": {"this_property": ["r²SCAN single point with band energies, 5 runs (40 atoms, 24 k-points): from 12 s (bands at 35 k-points) to 46 s (bands at 320 k-points) on 16 vCPUs (AMD EPYC), summing to 2.4 min.", "BoltzTraP2, band interpolation and Boltzmann transport (40 atoms, 7 bands, 236 irreducible k-points): 4 s on 4 vCPUs (AMD EPYC).", "Together these used 38 vCPU-minutes."]}}